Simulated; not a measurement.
{"formula": "Gd3FeAlS7", "space_group": "P6_3", "property": "band gap", "method": {"name": "HSE06, without phonons or spin–orbit coupling", "program": "dft", "known_error": "In our tests on 44 magnetic insulators of 3d metals, HSE06 missed the measured gap, mostly an edge of absorption, by 0.7 eV on average, and was usually too wide."}, "notes": ["The least direct gap is taken within one spin.", "HSE06's band edges were sought on its k-mesh, at points where the ground state's bands lie at or near their edges, and where its own levels pointed to a narrower gap. So a place that symmetry doesn't fix is usually taken from those bands, and is only rough.", "HSE06 can open a false gap in a magnetic chalcogenide, pnictide or intermetallic compound of V, Cr, Fe, Co or Ni that is really a metal, or make a real gap far too wide: in one of our tests three times the measured one.", "HSE06 with spin–orbit coupling isn't set up here for magnets.", "Coordinates of k are in the reciprocal axes of the conventional cell.", "The remaining notes are on the crystal's structure and ground state.", "r²SCAN can choose the wrong magnetic order, or give one to a crystal that really has none."], "caution": "The crystal's structure or ground state is in some doubt; see the notes after the results.", "structure": {"cell": {"a": 9.702, "c": 6.155}, "sites": [["Gd", "6c", 0.1531, 0.3773, 0], ["Fe", "2a", 0, 0, 0.3249], ["Al", "2b", "1/3", "2/3", 0.4238], ["S", "2b", "1/3", "2/3", 0.7859], ["S", "6c", 0.0924, 0.5706, 0.2719], ["S", "6c", 0.1, 0.2357, 0.5839]], "relaxed_in": "r²SCAN", "starting_structure": "a calculated one from the Open Quantum Materials Database"}, "values": {"band_gap_eV": 2.44, "gap_type": "between opposite spins", "valence_top_at": "M", "conduction_bottom_at": "L", "least_direct_gap_eV": 2.69, "least_direct_gap_at": "near k = (0.25, 0, 0.25)", "band_gap_with_spin_orbit_eV": null}, "ground_state": {"method": "r²SCAN", "program": "dft", "energy_above_hull_meV_per_atom": 8, "band_gap_eV": 0.68, "magnetic_order": "ferrimagnetic", "kind_of_order_is_decided_in_this_method": false}, "notes_on_the_results": {"notes": ["The valence top is in the minority spin, and the conduction bottom in the other.", "The remaining notes are on the crystal's structure and ground state.", "The magnetic order is undecided, since the lowest states are too close to rank with confidence.", "In its magnetic order, a distortion strains the crystal by up to 0.4% and shifts atoms by up to 0.03 Å, which is averaged out in the structure that is given."]}, "run_times": {"this_property": ["HSE06 single point with band energies (24 atoms, 24 k-points, bands at 8 k-points, spin-polarised): 3.3 min on 32 vCPUs (AMD EPYC)."]}}